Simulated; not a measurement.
{"formula": "V3W3Mo", "space_group": "P-1", "property": "Bader charges", "method": {"name": "r²SCAN, with Bader's analysis of the density", "program": "our DFT code", "known_error": "In our tests on over 100 crystals, our DFT code's and VASP's mean charges of an element differed by 0.01 e in the median, and by about 0.3 e at most, in perchlorates, where our DFT code's match a calculation with all the electrons."}, "notes": ["Sites are numbered by element in the order of the structure's list, and are given only where an element's atoms differ by 0.05 e or more.", "A Bader charge is not an oxidation state: in a salt it's usually smaller, and in an alloy it also counts how the atoms share the space.", "Our own script averages the atoms' charges, and gives any maximum of the density on a bond between two like atoms of a non-metal or metalloid to those atoms.", "Electrons between the atoms, as in an electride, count as an atom's unless the density has a maximum there.", "The values leave out spin–orbit coupling."], "values": {"mean_charges_e": {"V": 0.64, "W": -0.54, "Mo": -0.3}, "charges_of_unlike_sites_e": {"V1": 0.7, "V2": 0.66, "V3": 0.56, "W1": -0.43, "W2": -0.56, "W3": -0.64}, "mean_basin_volumes_Å3": {"V": 11.0, "W": 17.8, "Mo": 16.4}}, "structure": {"cell": {"a": 5.143, "b": 6.704, "c": 6.711, "alpha": 99.04, "beta": 109.96, "gamma": 102.09}, "sites": [["V", "2i", 0.1387, 0.3896, 0.1756], ["V", "2i", 0.1408, 0.8941, 0.6806], ["V", "2i", 0.2842, 0.0345, 0.1064], ["W", "2i", 0.2853, 0.5366, 0.6076], ["W", "2i", 0.4272, 0.1778, 0.5336], ["W", "2i", 0.429, 0.6832, 0.0342], ["Mo", "2i", 0.0012, 0.7533, 0.2473]], "relaxed_in": "r²SCAN", "starting_structure": "a calculated one from the Alexandria database"}, "ground_state": {"method": "r²SCAN", "program": "our DFT code", "energy_above_hull_meV_per_atom": 14, "magnetic_order": "none"}, "run_times": {"this_property": ["Our DFT code, r²SCAN single point with Bader charges (14 atoms, 480 k-points): 56 s on 16 vCPUs (Intel Xeon)."]}}